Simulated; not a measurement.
{"title": "S in place of P, by its depth in H-covered InP(001)-2×2", "sort": "surface segregation", "process": "epitaxy on InP from the vapour, or its doping, pretreatment or contamination", "equation": "S (deep) + P (shallow) → S (shallow) + P (deep)", "surface": "H-covered InP(001)-2×2: rows of P dimers. One atom of each dimer bears H.", "series": [{"series": "surface segregation, as the dopant changes (its sublattice: anion sites; crystal: InP; face: (001)-2×2; cover: H)", "what_changes": "the dopant", "here": "S"}, {"series": "surface segregation, as the crystal changes (dopant: S; its sublattice: anion sites; face: (001)-2×2; cover: H)", "what_changes": "the crystal", "here": "InP"}], "method": {"slab": "The slab has 15 atomic layers, and was built at the bulk's r²SCAN+rVV10 lattice constants. Its lowest two layers are held, as is the underside's ending of H on three dangling bonds in four. The top's reconstruction and cover were chosen, and weren't tested against others. The dopant was relaxed from the lattice's sites, and from those with four neighbours in the lattice also with one bond stretched. No other form, such as an interstitial, was searched for. For this record DFT relaxed all but the 28 held atoms of the slab's 136 (In₅₆P₆₃H₁₆S), in a periodic cell of 11.77 by 11.77 Å at 90° (1.39 nm²) that is 35 Å high.", "dft": "Plane-wave PAW DFT in our DFT code, with a cutoff of 510 eV (around which the plane waves fade out), a 2×2 mesh of k-points shifted from Γ by 0.5 and 0.5 of a step, Gaussian smearing of 0.02 eV and a dipole correction. Structures were converged on r²SCAN+rVV10's own forces, to 0.03 eV/Å unless a doubt says otherwise, by our optimiser, in which a learned potential only chooses the next point. Each energy is then a single point with a search for lower electronic states, magnetic ones included. The values in HSE06-D3(BJ), rev-vdW-DF2 and RPBE are such single points on r²SCAN+rVV10's structures, and not those methods' own minima or saddles. RPBE has no dispersion term, so can put a state that dispersion binds, as it does a large adsorbed molecule, far too high. The values on a finer k-mesh are single points on the same structures.", "search": "Each slab was relaxed by DFT from the built lattice, with no search for rebuilt forms, so a lower form may exist."}, "known_errors": ["This sort of step missed our check against measurements. Against 6 measured segregation enthalpies on Si(001) and Ge(001), r²SCAN+rVV10 was off by 0.29 eV on average (53% of their mean size), and too low in 4. On the same structures the error was 0.30 eV (53%) in HSE06-D3(BJ), 0.26 eV (47%) in rev-vdW-DF2, 0.28 eV (51%) in RPBE. Of 9 differences over 0.3 eV between those cases, r²SCAN+rVV10 had the right sign in 8, and was off by 0.39 eV (72%) on average. The references are all one laboratory's, from growth that may not have reached equilibrium, and no compound was checked.", "On our structures, mostly of non-metals, VASP's single points repeated 133 of r²SCAN+rVV10's barriers to 0.008 eV on average (1% of their mean size), and 159 reaction energies to 0.012 eV (1%). A finer k-mesh moved such values by under 0.01 eV on average (under 1%), and by 0.17 eV at most.", "Segregation energies can depend more on the k-mesh than that average, where the dopant gives a carrier. A dopant can also give its carrier to the surface's own states, and its energy then needn't have levelled off by the deep reference's layer.", "Energies are electronic ones, extrapolated to no smearing, with no zero-point, thermal or entropy terms and no spin–orbit coupling. They hold for this slab and coverage, and the slab's size wasn't varied for this case."], "doubts": ["Some of these results are doubtful; see the notes after them."], "values": [{"quantity": "segregation energy to the top atomic layer (a covered site)", "definition": "The neutral slab's energy with the S atom there, less that with it in the ninth atomic layer, so it's negative where the shallower site is favoured. There is one S atom to 139 Å² of the face, so neither state is the dilute bulk's. Where a layer has several such sites, the lowest counts. In a covered site the S atom starts bonded to that site's H.", "eV": {"r²SCAN+rVV10": -0.16, "HSE06-D3(BJ)": -0.34, "rev-vdW-DF2": 0.21, "RPBE": 0.08, "r²SCAN+rVV10 on a finer k-mesh": -0.08}, "agreement": "The slab's 3 methods with dispersion disagree on the sign, and span 0.55 eV, or 344% of r²SCAN+rVV10's value. RPBE, without dispersion, has the opposite sign to r²SCAN+rVV10."}, {"quantity": "segregation energy to the top atomic layer (a threefold site next to one anion)", "definition": "As for the value before, at this site.", "eV": {"r²SCAN+rVV10": -0.41, "HSE06-D3(BJ)": -0.54, "rev-vdW-DF2": -0.06, "RPBE": -0.08, "r²SCAN+rVV10 on a finer k-mesh": -0.33}, "agreement": "The slab's 3 methods with dispersion agree on the sign, and span 0.48 eV, or 117% of r²SCAN+rVV10's value. RPBE, without dispersion, has the same sign as r²SCAN+rVV10."}, {"quantity": "segregation energy to the third atomic layer", "definition": "As for the value before, at this site.", "eV": {"r²SCAN+rVV10": -0.36, "HSE06-D3(BJ)": -0.39, "rev-vdW-DF2": -0.33, "RPBE": -0.3, "r²SCAN+rVV10 on a finer k-mesh": -0.32}, "agreement": "The slab's 3 methods with dispersion agree on the sign, and span 0.06 eV, or 17% of r²SCAN+rVV10's value. RPBE, without dispersion, has the same sign as r²SCAN+rVV10."}, {"quantity": "segregation energy to the fifth atomic layer", "definition": "As for the value before, at this site.", "eV": {"r²SCAN+rVV10": -0.14, "HSE06-D3(BJ)": -0.15, "rev-vdW-DF2": -0.12, "RPBE": -0.12, "r²SCAN+rVV10 on a finer k-mesh": -0.1}, "agreement": "The slab's 3 methods with dispersion agree on the sign, and span 0.03 eV, or 21% of r²SCAN+rVV10's value. RPBE, without dispersion, has the same sign as r²SCAN+rVV10."}, {"quantity": "segregation energy to the seventh atomic layer", "definition": "As for the value before, at this site.", "eV": {"r²SCAN+rVV10": -0.07, "HSE06-D3(BJ)": -0.08, "rev-vdW-DF2": -0.06, "RPBE": -0.06, "r²SCAN+rVV10 on a finer k-mesh": -0.03}, "agreement": "The slab's 3 methods with dispersion agree on the sign, and span 0.02 eV. RPBE, without dispersion, has the same sign as r²SCAN+rVV10."}], "notes": ["In HSE06-D3(BJ) the total moment of 4 of the states doesn't fit the number of electrons, since levels are partly filled over the k-points. A state with a gap may lie lower in that method."], "states": {"about": "All of these are r²SCAN+rVV10's, unless a key names another method. An atom's number is its place in the cell, and a bonded neighbour is any atom within about 1.3 times the sum of the covalent radii, which at a saddle can be a mere contact. Bader's charges are left out where their basins were doubtful, and on a slab with covalent bonds between like atoms, where their signs can mislead. Löwdin's are on another scale, and are too positive by the electrons that their orbitals miss, as their mean shows. Atoms' moments are Hirshfeld's. A slab's gap and edges are those of the whole thin slab at its k-points, surface states and underside included, so they aren't the material's own. Those points omit Γ, so they can overstate even the slab's gap, and serve only to compare states. The dipole is the whole cell's, and is positive where its positive end is on top.", "each": [{"state": "S in the top atomic layer (a covered site)", "formula": "In₅₆P₆₃H₁₆S", "forms_relaxed_by_dft": 1, "bonded_neighbours_Å": {"S4": "H135 1.35, In12 2.63, In14 2.63"}, "loewdin_charges_e": {"S4": -0.19, "mean of all atoms": 0.03}, "moments_muB": {"cell": 1.0, "P5": 0.82}, "gap_eV": {"r²SCAN+rVV10": 1.08, "HSE06-D3(BJ)": 1.6}, "band_edges_from_the_vacuum_eV": {"r²SCAN+rVV10": {"highest_filled": -5.33, "lowest_empty": -4.25}, "HSE06-D3(BJ)": {"highest_filled": -5.59, "lowest_empty": -3.99}}, "dipole_e_Å": -0.31, "positions_Å": "S4 7.21 4.66 27.39; In12 5.73 2.99 25.99; In14 8.88 6.14 25.99; H135 8.12 3.75 27.77"}, {"state": "S in the top atomic layer (a threefold site next to one anion)", "formula": "In₅₆P₆₃H₁₆S", "forms_relaxed_by_dft": 1, "bonded_neighbours_Å": {"S5": "In13 2.49, In16 2.49"}, "loewdin_charges_e": {"S5": -0.33, "mean of all atoms": 0.03}, "moments_muB": {"cell": 1.0, "P4": 0.51, "S5": 0.3}, "gap_eV": {"r²SCAN+rVV10": 1.04, "HSE06-D3(BJ)": 1.53}, "band_edges_from_the_vacuum_eV": {"r²SCAN+rVV10": {"highest_filled": -5.18, "lowest_empty": -4.13}, "HSE06-D3(BJ)": {"highest_filled": -5.47, "lowest_empty": -3.94}}, "dipole_e_Å": -0.24, "positions_Å": "S5 4.78 7.08 27.49; In13 3.19 5.87 26.01; In16 5.99 8.67 26.01"}, {"state": "S in the third atomic layer", "formula": "In₅₆P₆₃H₁₆S", "forms_relaxed_by_dft": 4, "bonded_neighbours_Å": {"S19": "In30 2.59, In27 2.59, In13 2.63, In12 2.63"}, "loewdin_charges_e": {"S19": -0.29, "mean of all atoms": 0.03}, "gap_eV": {"r²SCAN+rVV10": 0.0, "HSE06-D3(BJ)": 0.0}, "dipole_e_Å": -0.13, "positions_Å": "In12 5.73 3.02 26.13; In13 3.19 5.90 26.13; S19 4.46 4.46 24.33; In27 2.94 2.95 22.89; In30 5.98 5.97 22.88"}, {"state": "S in the fifth atomic layer", "formula": "In₅₆P₆₃H₁₆S", "forms_relaxed_by_dft": 4, "bonded_neighbours_Å": {"S37": "In30 2.62, In45 2.62, In48 2.62, In31 2.71"}, "loewdin_charges_e": {"S37": -0.27, "mean of all atoms": 0.03}, "gap_eV": {"r²SCAN+rVV10": 0.0, "HSE06-D3(BJ)": 0.0}, "dipole_e_Å": -0.28, "positions_Å": "In30 5.97 5.89 23.00; In31 2.91 8.95 23.40; S37 4.39 7.48 21.66; In45 2.92 5.93 20.14; In48 5.94 8.95 20.14"}, {"state": "S in the seventh atomic layer", "formula": "In₅₆P₆₃H₁₆S", "forms_relaxed_by_dft": 4, "bonded_neighbours_Å": {"S51": "In59 2.63, In62 2.63, In44 2.66, In45 2.66"}, "loewdin_charges_e": {"S51": -0.27, "mean of all atoms": 0.03}, "gap_eV": {"r²SCAN+rVV10": 0.0, "HSE06-D3(BJ)": 0.0}, "dipole_e_Å": -0.38, "positions_Å": "In44 6.02 2.89 20.25; In45 2.90 6.03 20.25; S51 4.46 4.46 18.77; In59 2.94 2.95 17.26; In62 5.98 5.98 17.25"}, {"state": "S in the ninth atomic layer", "formula": "In₅₆P₆₃H₁₆S", "forms_relaxed_by_dft": 4, "bonded_neighbours_Å": {"S68": "In78 2.62, In76 2.62, In60 2.63, In62 2.66"}, "loewdin_charges_e": {"S68": -0.27, "mean of all atoms": 0.03}, "gap_eV": {"r²SCAN+rVV10": 0.0, "HSE06-D3(BJ)": 0.0}, "dipole_e_Å": -0.47, "positions_Å": "In60 8.92 2.95 17.26; In62 5.88 5.98 17.35; S68 7.39 4.48 15.76; In76 5.89 2.94 14.26; In78 8.91 6.00 14.26"}]}, "notes_on_the_results": {"doubts": ["As DFT relaxed the state “S in the top atomic layer (a covered site)”, S4–P5 parted.", "As DFT relaxed the state “S in the top atomic layer (a threefold site next to one anion)”, P4–S5 parted.", "The slab is bonded otherwise in the state “S in the top atomic layer (a covered site)” than in “S in the ninth atomic layer” (S4–P5 parted), so the energy between them includes that rebuilding.", "The slab is bonded otherwise in the state “S in the top atomic layer (a threefold site next to one anion)” than in “S in the ninth atomic layer” (P4–S5 parted), so the energy between them includes that rebuilding."]}, "run_times": ["r²SCAN+rVV10 relaxation in our DFT code, with the learned potential PET-MAD choosing the steps, 18 runs (136 atoms): 293 to 908 s each on 32 vCPUs (AMD EPYC, Intel Xeon).", "r²SCAN+rVV10 single point in our DFT code, with a search for lower electronic states, 18 runs (136 atoms): 170 to 1,256 s each on 32 vCPUs (AMD EPYC, Intel Xeon).", "rev-vdW-DF2 single point in our DFT code, with a search for lower electronic states, 6 runs (136 atoms): 128 to 195 s each on 32 vCPUs (AMD EPYC).", "RPBE single point in our DFT code, with a search for lower electronic states, 6 runs (136 atoms): 147 to 191 s each on 32 vCPUs (AMD EPYC, Intel Xeon).", "HSE06-D3(BJ) single point in our DFT code, with a search for lower electronic states, 6 runs (136 atoms): 33 to 44 s each on one H100.", "r²SCAN+rVV10 single point in our DFT code, with a search for lower electronic states, 6 runs (136 atoms): 354 to 627 s each on 60 vCPUs (AMD EPYC, Intel Xeon)."]}